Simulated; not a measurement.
{"series": "Mn adatoms on metals' bcc (110) faces", "what_changes": "the substrate's metal", "about": "These values are gathered from the members' own records, and the series may have further members that aren't given here. A pair of members is compared in the methods that have both. The methods disagree on it if two put it in opposite orders, each by more than any stated margin, and it's otherwise too close to tell if one is within that margin. Signs are counted likewise. A percentage is null where the mean size is within the margin. Agreement between methods doesn't show that they're right.", "quantities": [{"quantity": "barrier for hopping, in the easiest direction, in eV", "methods_and_checks": ["Plane-wave PAW in the DFT code. Sites and paths were searched on a learned potential that was corrected to each member's first method, and were converged in every semilocal one, while any hybrid's values are single points. A barrier for hopping is the highest saddle on the lowest route that was found from the adatom's lowest site to a copy of it, less that site's energy. On flat faces, mostly of metals, r²SCAN+rVV10's barriers have a median error of 26% against 87 measurements, which misses our mark of 20%."], "members": [{"member": "V(110)", "note": "Its own record lists a doubt.", "PBEsol": 0.201, "r²SCAN+rVV10": 0.157, "RPBE": 0.199}, {"member": "Fe(110)", "note": "Its own record lists a doubt.", "RPBE": 0.135, "r²SCAN+rVV10": 0.25}, {"member": "Nb(110)", "r²SCAN+rVV10": 0.217, "PBEsol": 0.277}, {"member": "Mo(110)", "r²SCAN+rVV10": 0.27, "PBEsol": 0.31, "RPBE": 0.256}, {"member": "Ta(110)", "r²SCAN+rVV10": 0.291, "PBEsol": 0.399, "RPBE": 0.333}, {"member": "W(110)", "r²SCAN+rVV10": 0.344, "PBEsol": 0.417, "RPBE": 0.339}], "agreement": {"margin": 0.02, "PBEsol against r²SCAN+rVV10": {"on_each_member's_sign": {"agree": 5, "disagree": 0}, "on_each_pair's_order": {"agree": 9, "disagree": 0, "too_close_to_tell": 1}, "mean_difference": 0.065, "mean_absolute_difference_as_percent_of_the_mean_size": 25.4, "mean_absolute_difference_in_changes_between_members_as_percent_of_their_mean_size": 36.8}, "RPBE against r²SCAN+rVV10": {"on_each_member's_sign": {"agree": 5, "disagree": 0}, "on_each_pair's_order": {"agree": 7, "disagree": 1, "too_close_to_tell": 2}, "mean_difference": -0.01, "mean_absolute_difference_as_percent_of_the_mean_size": 16.6, "mean_absolute_difference_in_changes_between_members_as_percent_of_their_mean_size": 89.2}}}, {"quantity": "adsorption energy, in eV", "methods_and_checks": ["Plane-wave PAW in the DFT code. Sites and paths were searched on a learned potential that was corrected to each member's first method, and were converged in every semilocal one, while any hybrid's values are single points. An adsorption energy is from the clean slab and the free atom, and is negative where the atom binds. Against 26 measured adsorption energies of metal atoms, nearly all on metals, r²SCAN+rVV10's median error is 26% (0.53 eV; always guessing the measured median gives 15%), and it binds too strongly in 21. That misses our mark of 10%."], "members": [{"member": "V(110)", "note": "Its own record lists a doubt.", "PBEsol": -3.776, "r²SCAN+rVV10": -3.214, "RPBE": -2.983}, {"member": "Fe(110)", "note": "Its own record lists a doubt.", "RPBE": -3.006, "r²SCAN+rVV10": -3.381}, {"member": "Nb(110)", "r²SCAN+rVV10": -3.058, "PBEsol": -3.424, "RPBE": -2.649}, {"member": "Mo(110)", "r²SCAN+rVV10": -3.312, "PBEsol": -3.694, "RPBE": -2.84}, {"member": "Ta(110)", "r²SCAN+rVV10": -3.48, "PBEsol": -3.849, "RPBE": -3.034}, {"member": "W(110)", "r²SCAN+rVV10": -3.56, "PBEsol": -3.974, "RPBE": -3.106}], "agreement": {"margin": 0.02, "all methods": {"on_each_member's_sign": {"agree": 6, "disagree": 0}, "on_each_pair's_order": {"agree": 14, "disagree": 1}}, "RPBE against r²SCAN+rVV10": {"on_each_member's_sign": {"agree": 6, "disagree": 0}, "on_each_pair's_order": {"agree": 14, "disagree": 1}, "mean_difference": 0.398, "mean_absolute_difference_as_percent_of_the_mean_size": 11.9, "mean_absolute_difference_in_changes_between_members_as_percent_of_their_mean_size": 43.8}, "PBEsol against r²SCAN+rVV10": {"on_each_member's_sign": {"agree": 5, "disagree": 0}, "on_each_pair's_order": {"agree": 9, "disagree": 1}, "mean_difference": -0.419, "mean_absolute_difference_as_percent_of_the_mean_size": 12.6, "mean_absolute_difference_in_changes_between_members_as_percent_of_their_mean_size": 34.4}}}]}